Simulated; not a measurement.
{"formula": "K2NaAlAs2", "space_group": "Ibam", "property": "electric field gradients and quadrupole couplings", "method": {"name": "r²SCAN+rVV10", "program": "dft", "known_error": "In our tests on 74 crystals, 83 quadrupole couplings of various elements lay typically 10% from the measured ones, and within 25% four times in five, though small ones can be far off."}, "notes": ["The gradients are for atoms at rest. Vzz is the tensor's principal value of largest size. A coupling is the size of eQVzz/h, for the isotope's tabulated quadrupole moment Q (Stone, IAEA, INDC(NDS)-0833, 2021).", "The remaining notes are on the crystal's structure and ground state.", "The gap in r²SCAN+rVV10 is typically 20 to 30% too narrow, by our tests."], "values": {"sites": {"K": {"Vzz_1e21_V_per_m2": -1.34, "asymmetry": 0.38, "isotope": "39K", "quadrupole_coupling_size_MHz": 1.96, "highest_NQR_line_MHz": 1.0}, "Na": {"Vzz_1e21_V_per_m2": 1.05, "asymmetry": 0.66, "isotope": "23Na", "quadrupole_coupling_size_MHz": 2.64, "highest_NQR_line_MHz": 1.41}, "Al": {"Vzz_1e21_V_per_m2": 0.089, "asymmetry": 0.19, "isotope": "27Al", "quadrupole_coupling_size_MHz": 0.317, "highest_NQR_line_MHz": 0.094}, "As": {"Vzz_1e21_V_per_m2": -8.16, "asymmetry": 0.04, "Vzz_axis": "at 87° to its shortest bond (to Al)", "isotope": "75As", "quadrupole_coupling_size_MHz": 61.4, "highest_NQR_line_MHz": 30.7}}}, "structure": {"cell": {"a": 6.689, "b": 14.841, "c": 6.433}, "sites": [["K", "8j", 0.2356, 0.1752, 0], ["Na", "4a", 0, 0, 0.25], ["Al", "4b", 0.5, 0, 0.25], ["As", "8j", 0.2022, 0.4051, 0]], "relaxed_in": "r²SCAN+rVV10", "starting_structure": "a calculated one from the Materials Project"}, "ground_state": {"method": "r²SCAN+rVV10", "program": "dft", "energy_above_hull_meV_per_atom": 0, "magnetic_order": "none"}, "notes_on_the_results": {"notes": ["Among the atoms of As, Vzz lies along 2 different directions.", "By Löwdin's projections, As's p orbital along the axis of Vzz holds 1.64 electrons, and the two across it 1.39 each on average. These counts move charge from anions to cations, so they compare only between sites with like neighbours, and to about 0.03 electron. In our tests such counts followed large changes of a gradient, but not always those of about 10%."]}, "run_times": {"this_property": ["r²SCAN+rVV10 single point with electric field gradients (12 atoms, 128 k-points): 20 s on 4 vCPUs (AMD EPYC).", "r²SCAN+rVV10 single point (12 atoms, 128 k-points): 27 s on 4 vCPUs (AMD EPYC).", "Together these used 3.1 vCPU-minutes."]}}